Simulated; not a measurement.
{"material": "amorphous SiO₂/largely crystalline HfO₂ with an oxide layer of 75% Lu and 25% Ba", "family": "dipole layers between amorphous silica and largely crystalline hafnia", "design": {"dopant": "Lu", "codopant": "Ba", "share": 25}, "added_cations_1e14_per_cm2": {"Ba": 1.81, "Lu": 5.44}, "method": "Learned potentials made this structure. NEP89 quenched the two films, and PET-MAD relaxed them, and then, with every mass set to 25 u, melted the middle of the stack at 5000 K, held it at 3200 K for 4.5 ps, cooled it to 1400 K in 9 ps and then to 100 K, and relaxed it. r²SCAN at 500 eV (PAW, Γ point, dipole correction) then relaxed it for up to 12 steps, towards 0.12 eV/Å. Atoms tagged 0 stayed where the potentials put them, and those tagged 2 moved as one body. The undoped stacks' and crystalline oxides' values were calculated beforehand in the DFT code, with the same PAW files. A threshold shift is the vacuum step of a blank, which is the same stack with a layer of HfO₂, less this stack's.", "check_against_measurements": "This method missed its check: for six elements, differences between mean shifts were 0.32 V off, where 0.25 was allowed and predicting no change gives 0.44. That supports a large change's direction, and not its size. The other quantities are unchecked. No measured shift was compared for Ba. No measured shift was compared for Lu.", "limits": "There is no silicon channel, gate metal or fixed charge, and the layer was put at the interface by hand. The potentials have no explicit long-range electrostatics. PET-MAD's energies favour large dipoles more than r²SCAN's do, so it probably exaggerates differences between layers. The slab's free faces can set its gap. The melt's height is fixed by an assumed volume for each oxide, which the added thickness mostly repeats.", "note": "This is one small glass. Its step scatters from glass to glass by 0.6 to 1.2 V, depending on the layer, so only the mean of many is a prediction. A state's shares are as the DFT code divides it among the atoms, and another division would give other shares.", "zero_of_the_shifts": "The blank only adds HfO₂ to HfO₂, which should shift nothing, yet its vacuum step lies 0.26 ± 0.05 V from that of the stack with no layer, for an unknown cause. So the zero of these shifts is unsure by about that much, and those from the blank were mostly more negative than the measured ones.", "threshold_shift_of_all_cells_V": {"mean": -0.548, "standard_error": 0.073, "cells": 128, "mean_from_the_stack_with_no_layer": -0.284}, "r2SCAN": {"vacuum_step_hafnia_less_silica_eV": -0.428, "slab_gap_eV": 4.294, "highest_filled_state_shares": {"Si": 0.01, "O": 0.93, "Hf": 0.05, "Ba": 0.0, "Lu": 0.01}, "lowest_empty_state_shares": {"Si": 0.0, "O": 0.39, "Hf": 0.6, "Ba": 0.0, "Lu": 0.0}, "threshold_shift_V": -1.664, "largest_force_left_eV_per_angstrom": 0.092, "dopants": {"Ba": {"effective_coordination_number": 5.85, "oxygen_bond_angstrom": 2.726, "share_of_its_oxygens_on_Si": 0.86, "share_of_its_oxygens_on_Hf": 0.29}, "Lu": {"effective_coordination_number": 5.34, "oxygen_bond_angstrom": 2.194, "share_of_its_oxygens_on_Si": 0.56, "share_of_its_oxygens_on_Hf": 0.52}}, "Si_O_Si_bridges": 38, "oxygens_on_one_Si": 20, "O_O_bonds": 0}, "structure_from_the_learned_potentials": {"cell_angstrom": [10.5, 10.5, 29.0], "elements": "Si O Si Si Si O O O O Si O O Si O O O O O Si O O Si O O Si Si O Si O Si O O O O Si O O Si O Si O O O Si Si O Si Si Si O Si O O O Si O O O O O O O O Si O O O O O Si O O O Hf Hf Hf Hf Hf Hf O Hf O Hf O O O O O Hf Hf O O O O Hf O O O Hf O O O O O Hf O O O O Hf Hf Hf Hf O O O O O O O O Hf O Hf O O O Hf O O O O Hf O O O O Hf O Hf O O Hf O Ba O Lu Lu Lu O Ba O O Lu O O O O O O O Lu Lu", "tags": "1111011000111011111000110010011000100100011110010011110001100100001101111212212111112121222112222111121212112122121122111121122111221122222212221111111111111111111", "positions_angstrom": [[7.999, 9.406, 15.088], [0.953, 4.859, 12.432], [4.369, 4.834, 16.593], [2.379, 7.446, 9.529], [8.864, 7.868, 6.34], [5.731, 1.844, 15.66], [1.355, 6.681, 10.519], [5.533, 2.681, 6.678], [7.373, 4.471, 6.038], [2.384, 2.802, 8.893], [5.903, 7.943, 9.389], [9.11, 1.405, 9.79], [5.03, 4.928, 11.805], [10.433, 10.126, 8.568], [5.06, 10.186, 10.456], [8.873, 0.261, 14.852], [8.133, 8.519, 13.716], [3.427, 1.809, 9.7], [7.505, 7.622, 9.283], [9.747, 3.645, 5.389], [7.304, 3.575, 8.482], [9.928, 2.061, 5.769], [3.109, 3.819, 16.384], [5.443, 8.091, 11.999], [4.35, 5.27, 8.798], [6.373, 3.944, 7.188], [3.251, 8.519, 10.394], [0.784, 9.171, 7.556], [3.167, 4.187, 8.678], [0.642, 6.367, 11.976], [9.218, 3.962, 10.27], [6.188, 0.344, 5.659], [8.029, 0.079, 7.504], [1.421, 7.861, 8.242], [10.103, 2.587, 10.421], [2.064, 2.247, 7.43], [4.922, 0.519, 8.011], [6.037, 2.232, 12.148], [10.311, 8.581, 6.419], [8.949, 4.845, 6.17], [3.718, 6.763, 8.877], [9.506, 6.227, 11.93], [5.671, 3.973, 17.055], [8.44, 4.642, 9.016], [4.853, 1.019, 9.614], [1.906, 10.106, 6.873], [2.13, 1.106, 6.296], [5.403, 0.54, 14.723], [5.07, 1.144, 6.511], [5.334, 5.141, 7.529], [1.394, 7.535, 14.62], [0.59, 6.25, 15.221], [5.965, 1.901, 10.516], [7.754, 5.999, 9.579], [7.746, 10.481, 5.898], [3.649, 1.097, 5.713], [9.071, 6.394, 5.665], [5.138, 4.949, 10.186], [4.874, 3.366, 12.351], [9.815, 1.931, 7.398], [0.899, 1.515, 5.298], [5.688, 0.952, 13.11], [9.45, 4.824, 7.727], [9.256, 0.728, 8.337], [8.181, 7.773, 7.825], [7.981, 8.925, 5.459], [3.746, 5.661, 12.406], [7.436, 2.802, 12.745], [8.751, 1.072, 5.181], [4.905, 8.592, 10.56], [8.16, 8.43, 10.513], [1.009, 2.841, 9.702], [9.842, 6.123, 17.762], [7.032, 9.221, 23.39], [5.061, 7.632, 18.338], [8.782, 6.637, 22.291], [5.279, 1.386, 22.288], [3.344, 5.105, 19.708], [5.28, 6.635, 22.292], [3.689, 0.991, 17.831], [8.447, 7.661, 18.15], [6.702, 8.729, 18.801], [8.603, 2.502, 18.499], [6.87, 6.425, 17.937], [1.778, 0.016, 23.759], [8.798, 6.574, 20.124], [0.035, 5.229, 21.811], [3.914, 5.889, 17.766], [0.031, 9.224, 23.39], [1.78, 6.636, 22.295], [0.027, 10.478, 21.806], [1.802, 6.433, 20.156], [1.576, 4.074, 19.274], [3.528, 10.473, 21.804], [0.031, 3.972, 23.392], [7.031, 2.498, 22.0], [1.778, 2.822, 23.816], [1.206, 8.947, 15.419], [2.671, 9.94, 16.392], [7.17, 0.95, 18.004], [10.406, 3.371, 14.558], [8.782, 8.073, 23.817], [1.74, 9.742, 18.477], [5.28, 0.014, 23.761], [7.213, 10.381, 19.694], [0.031, 7.754, 22.0], [3.921, 3.307, 18.93], [9.141, 4.013, 19.614], [8.778, 0.015, 23.765], [3.433, 10.45, 19.628], [8.782, 1.386, 22.29], [3.531, 9.222, 23.389], [0.16, 0.01, 19.504], [1.78, 8.076, 23.819], [8.798, 1.176, 20.186], [8.409, 8.564, 16.395], [7.032, 10.472, 21.805], [3.53, 7.748, 22.003], [5.326, 0.881, 19.978], [9.118, 9.228, 19.322], [0.984, 7.592, 13.008], [2.14, 2.692, 17.784], [0.03, 2.506, 21.997], [5.455, 2.139, 17.985], [10.146, 1.191, 18.013], [7.031, 7.748, 22.001], [8.777, 5.264, 23.762], [9.908, 4.884, 15.984], [1.796, 1.184, 20.159], [8.387, 3.191, 16.564], [5.28, 2.822, 23.814], [3.526, 5.221, 21.809], [0.043, 5.428, 19.594], [5.154, 6.163, 20.093], [7.028, 5.222, 21.806], [3.529, 2.499, 22.001], [5.278, 5.263, 23.764], [3.529, 3.97, 23.392], [8.782, 2.823, 23.818], [1.778, 1.388, 22.286], [1.697, 1.312, 16.232], [5.281, 8.073, 23.815], [7.03, 3.97, 23.39], [1.78, 5.265, 23.771], [2.471, 3.504, 13.812], [6.388, 9.791, 15.083], [7.097, 5.14, 19.655], [10.144, 1.675, 15.846], [9.37, 4.14, 12.843], [10.226, 2.238, 11.957], [8.64, 0.116, 12.174], [2.963, 7.256, 14.711], [0.404, 3.518, 17.107], [7.696, 7.183, 12.224], [8.387, 5.085, 14.611], [4.142, 8.67, 19.708], [6.328, 5.559, 12.558], [5.004, 5.332, 15.17], [6.764, 3.128, 19.181], [3.87, 0.091, 14.875], [4.141, 8.705, 16.981], [4.669, 6.977, 13.752], [6.78, 3.789, 15.159]]}, "structure_after_r2SCAN": {"cell_angstrom": [10.5, 10.5, 29.0], "elements": "Si O Si Si Si O O O O Si O O Si O O O O O Si O O Si O O Si Si O Si O Si O O O O Si O O Si O Si O O O Si Si O Si Si Si O Si O O O Si O O O O O O O O Si O O O O O Si O O O Hf Hf Hf Hf Hf Hf O Hf O Hf O O O O O Hf Hf O O O O Hf O O O Hf O O O O O Hf O O O O Hf Hf Hf Hf O O O O O O O O Hf O Hf O O O Hf O O O O Hf O O O O Hf O Hf O O Hf O Ba O Lu Lu Lu O Ba O O Lu O O O O O O O Lu Lu", "tags": "1111011000111011111000110010011000100100011110010011110001100100001101111212212111112121222112222111121212112122121122111121122111221122222212221111111111111111111", "positions_angstrom": [[7.669, 9.615, 14.951], [0.855, 4.905, 12.38], [3.972, 5.032, 16.346], [2.374, 7.445, 9.515], [8.864, 7.868, 6.34], [5.419, 2.081, 15.375], [1.326, 6.674, 10.454], [5.533, 2.681, 6.678], [7.373, 4.471, 6.038], [2.384, 2.802, 8.893], [5.883, 7.99, 9.257], [9.1, 1.419, 9.774], [4.849, 4.982, 11.781], [10.433, 10.126, 8.568], [5.092, 10.205, 10.43], [8.487, 0.476, 14.6], [7.835, 8.647, 13.647], [3.385, 1.779, 9.7], [7.476, 7.61, 9.273], [9.747, 3.645, 5.389], [7.304, 3.575, 8.482], [9.928, 2.061, 5.769], [2.699, 4.029, 16.14], [5.428, 8.049, 11.858], [4.35, 5.27, 8.798], [6.373, 3.944, 7.188], [3.241, 8.566, 10.323], [0.784, 9.171, 7.556], [3.167, 4.187, 8.678], [0.534, 6.39, 11.869], [9.217, 3.956, 10.244], [6.188, 0.344, 5.659], [8.029, 0.079, 7.504], [1.421, 7.861, 8.242], [10.103, 2.584, 10.42], [2.064, 2.247, 7.43], [4.922, 0.519, 8.011], [5.91, 2.329, 12.038], [10.311, 8.581, 6.419], [8.949, 4.845, 6.17], [3.718, 6.763, 8.877], [9.399, 6.246, 11.772], [5.3, 4.191, 16.768], [8.428, 4.646, 9.003], [4.829, 1.027, 9.59], [1.906, 10.106, 6.873], [2.13, 1.106, 6.296], [5.128, 0.72, 14.524], [5.07, 1.144, 6.511], [5.334, 5.141, 7.529], [1.094, 7.776, 14.432], [0.323, 6.503, 15.075], [5.912, 1.98, 10.419], [7.694, 5.982, 9.528], [7.746, 10.481, 5.898], [3.649, 1.097, 5.713], [9.071, 6.394, 5.665], [5.139, 4.968, 10.182], [4.689, 3.403, 12.279], [9.815, 1.931, 7.398], [0.899, 1.515, 5.298], [5.556, 1.014, 12.929], [9.45, 4.824, 7.727], [9.256, 0.728, 8.337], [8.181, 7.773, 7.825], [7.981, 8.925, 5.459], [3.543, 5.774, 12.217], [7.28, 2.946, 12.626], [8.751, 1.072, 5.181], [4.901, 8.609, 10.447], [8.078, 8.384, 10.539], [1.011, 2.839, 9.71], [9.496, 6.335, 17.509], [6.676, 9.458, 23.076], [4.716, 7.866, 18.056], [8.426, 6.874, 21.977], [4.924, 1.622, 21.974], [2.99, 5.345, 19.422], [4.924, 6.871, 21.978], [3.338, 1.223, 17.525], [8.104, 7.866, 17.958], [6.353, 8.942, 18.556], [8.292, 2.75, 18.193], [6.524, 6.651, 17.633], [1.423, 0.253, 23.445], [8.439, 6.787, 19.832], [-0.321, 5.465, 21.498], [3.54, 6.126, 17.488], [-0.325, 9.46, 23.077], [1.424, 6.872, 21.981], [-0.329, 10.714, 21.492], [1.437, 6.658, 19.841], [1.253, 4.263, 19.089], [3.173, 10.71, 21.49], [-0.325, 4.208, 23.078], [6.676, 2.735, 21.686], [1.422, 3.059, 23.502], [0.815, 9.235, 15.115], [2.328, 10.17, 16.108], [6.843, 1.176, 17.696], [10.212, 3.576, 14.449], [8.426, 8.309, 23.504], [1.395, 9.97, 18.158], [4.924, 0.25, 23.447], [6.88, 10.621, 19.389], [-0.324, 7.991, 21.686], [3.576, 3.54, 18.636], [8.758, 4.226, 19.386], [8.423, 0.251, 23.451], [3.1, 10.667, 19.326], [8.426, 1.623, 21.976], [3.175, 9.458, 23.075], [-0.197, 0.212, 19.208], [1.424, 8.312, 23.505], [8.466, 1.422, 19.876], [8.165, 8.853, 16.259], [6.677, 10.708, 21.491], [3.174, 7.984, 21.689], [4.975, 1.106, 19.66], [8.756, 9.447, 19.114], [0.771, 7.714, 12.807], [1.788, 2.879, 17.609], [-0.326, 2.742, 21.684], [5.124, 2.357, 17.674], [9.741, 1.314, 17.689], [6.676, 7.985, 21.687], [8.422, 5.5, 23.448], [9.638, 5.1, 15.781], [1.445, 1.44, 19.801], [8.036, 3.444, 16.25], [4.925, 3.058, 23.501], [3.171, 5.458, 21.495], [-0.304, 5.594, 19.31], [4.803, 6.394, 19.794], [6.672, 5.459, 21.493], [3.174, 2.735, 21.687], [4.923, 5.5, 23.451], [3.173, 4.207, 23.078], [8.426, 3.059, 23.504], [1.422, 1.624, 21.973], [1.358, 1.549, 15.934], [4.925, 8.31, 23.501], [6.675, 4.206, 23.076], [1.424, 5.502, 23.457], [2.201, 3.162, 13.654], [6.052, 9.961, 14.989], [6.726, 5.343, 19.351], [9.78, 1.845, 15.606], [9.239, 4.209, 12.7], [10.186, 2.241, 11.96], [8.436, 0.105, 12.023], [2.683, 7.634, 14.57], [-0.038, 3.692, 17.039], [7.574, 7.118, 12.318], [8.182, 5.35, 14.32], [3.774, 8.884, 19.421], [6.107, 5.542, 12.645], [4.624, 5.566, 14.949], [6.436, 3.338, 18.862], [3.559, 0.358, 14.583], [3.83, 9.003, 16.735], [4.336, 7.169, 13.574], [6.456, 4.099, 14.832]]}, "run_times": ["melt and quench of 2 cells with the learned potential PET-MAD, 64 runs (163 atoms): 1,997 to 6,034 s each on 4 vCPUs (AMD EPYC, Intel Xeon).", "r²SCAN relaxation, 128 runs (163 atoms): 150 to 2,032 s each on 16 vCPUs (AMD EPYC, Intel Xeon).", "HSE06 single point, 4 runs (163 atoms): 460 to 1,134 s each on 16 vCPUs (AMD EPYC, Intel Xeon)."]}